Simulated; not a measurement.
{"formula": "Sc2Rh2O7", "space_group": "Fd-3m", "property": "plasma frequency and Fermi velocity", "method": {"name": "r²SCAN", "program": "The DFT code and BoltzTraP2 26.3.1", "known_error": "In our tests on 28 metals, its plasma frequencies missed the measured ones by 13% in the median and were mostly too high, most of all in the magnets Fe and FeSn, at 1.7 and 2.6 times the measured."}, "notes": ["BoltzTraP2 interpolated the bands from 45 irreducible k-points. The sums over the Fermi surface are at 300 K, without spin–orbit coupling. The plasma frequency is Drude's, unscreened. All electrons are taken to have one mean free path λ, which isn't calculated. Correlations that make electrons heavier are left out.", "These are the figures of the magnetic order that is given, and can change much with that order.", "The remaining notes are on the crystal's structure and ground state.", "Without a U, r²SCAN can turn an insulating oxide or halide with moments into a metal.", "r²SCAN can give a metal moments that are too large, or that the real one lacks, and can choose the wrong order."], "caution": "The crystal's structure or ground state is in some doubt; see the notes after the results.", "structure": {"origin_choice": 2, "cell": {"a": 9.801}, "sites": [["Sc", "16c", 0, 0, 0], ["Rh", "16d", 0.5, 0.5, 0.5], ["O", "8a", 0.125, 0.125, 0.125], ["O", "48f", 0.4065, 0.125, 0.125]], "relaxed_in": "r²SCAN", "starting_structure": "a calculated one from the Alexandria database"}, "values": {"plasma_frequency_eV": 1.51, "rms_fermi_velocity_1e5_m_per_s": 1.88, "resistivity_times_mean_free_path_1e-16_ohm_m2": 42.2, "spin_polarisation_of_current_percent": -100}, "ground_state": {"method": "r²SCAN", "program": "dft", "energy_above_hull_meV_per_atom": 71, "magnetic_order": "ferromagnetic"}, "notes_on_the_results": {"notes": ["The mean plasma frequency is 0.00 eV for the majority spin and 1.51 eV for the minority spin, which add in squares. In these sums the two spins have 0.00 and 0.27 states per eV and atom. With one relaxation time, the current's spin polarisation is 100%, in favour of the minority spin.", "The remaining notes are on the crystal's structure and ground state.", "The Rh ions lie on a symmetry axis and, by a rough count from the net moment, may have their d level partly filled, and no run started from a Jahn–Teller distortion that alternates from ion to ion. So r²SCAN could have missed a gap that needs such a distortion, or an order of the orbitals or charges.", "The ground state leaves out spin–orbit coupling, which is strong on Rh, and can change or remove the moments, and with them the order and any gap."]}, "run_times": {"this_property": ["r²SCAN single point with band energies, 3 runs (22 atoms, 8×8×8 k-mesh, spin-polarised): from 12 s (bands at 20 k-points) to 71 s (bands at 320 k-points) on 16 vCPUs (AMD EPYC), summing to 97 s.", "BoltzTraP2, band interpolation and Boltzmann transport, 2 runs (22 atoms, 12 bands): 4 s (20 irreducible k-points) and 4 s (45 irreducible k-points) on 4 vCPUs (AMD EPYC).", "Together these used 26 vCPU-minutes."]}}